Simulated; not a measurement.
{"formula": "K2NaAs", "space_group": "P6_3/mmc", "property": "orbital make-up of the electronic states", "method": {"name": "r²SCAN+rVV10, with Löwdin's projections of the states", "program": "our DFT code", "known_error": "In our tests on 61 crystals, our DFT code and VASP agreed within 0.05 eV on a centre and 1 point on a share nine times in ten, but another choice of orbitals often changes a share by 10 to 60% of itself, and typically moves a centre by 0.1 eV, or by 0.3 for an early metal's d and 0.7 for a metal's p."}, "notes": ["Our DFT code projects the states on free atoms' orbitals, made orthogonal by Löwdin's method, and our own script averages over energy, so counts and shares are approximate.", "A shell's centre is the mean energy of the middle 80% of its filled states, over all its element's atoms, and its marks are the means around their 10% and 90% points. Its count includes its share of the bonds, so a formally empty shell has one too.", "Energies are from the valence-band top, and states are counted down to −17 eV. A shell may have gaps between its marks, so its centre is a mean and needn't be a level. Weight in a distant band can pull a mark far out, and the centre too.", "The shares of the highest filled and the lowest empty state are means over any states that are degenerate with them. Those within 0.3 eV can differ, since a flatter band nearby can outweigh that state."], "caution": "Some of these results are doubtful; see the notes after them.", "structure": {"cell": {"a": 5.297, "c": 10.421}, "sites": [["K", "4f", "1/3", "2/3", 0.5852], ["Na", "2b", 0, 0, 0.25], ["As", "2c", "1/3", "2/3", 0.25]], "relaxed_in": "r²SCAN+rVV10", "starting_structure": "a calculated one from the Materials Project"}, "values": {"filled_shells": {"K 3p": {"electrons_per_atom": 6.0, "centre_eV": -14.69, "lower_mark_eV": -14.9, "upper_mark_eV": -14.5}, "As 4s": {"electrons_per_atom": 1.8, "centre_eV": -8.64, "lower_mark_eV": -8.7, "upper_mark_eV": -8.6}, "As 4p": {"electrons_per_atom": 4.8, "centre_eV": -0.52, "lower_mark_eV": -1.2, "upper_mark_eV": -0.2}}, "shares_within_0.3_eV_of_the_valence_band_top_percent": {"As 4p": 93, "the rest": 7}, "shares_within_0.3_eV_of_the_conduction_band_bottom_percent": {"As 4s": 20, "As 4p": 13, "the rest": 67}, "shares_of_the_highest_filled_state_percent": {"As 4p": 95, "the rest": 5}, "shares_of_the_lowest_empty_state_percent": {"As 4s": 24, "the rest": 76}}, "ground_state": {"method": "r²SCAN+rVV10", "program": "our DFT code", "energy_above_hull_meV_per_atom": 0, "magnetic_order": "none"}, "notes_on_the_results": {"notes": ["The highest energy at which K 3p holds most of the states is −14.41 eV, and the next band begins 5.55 eV above that.", "The rest of the states lies in shells that aren't named, such as most elements' outer s, or in no orbital, as between the atoms. At the conduction-band bottom it is so large that the named shells are a poor description. Most metals' empty p shells aren't projected on, so their neighbours' counts and shares take in part of that weight.", "The remaining notes are on the crystal's structure and ground state.", "At its size, the gap in r²SCAN+rVV10 is typically 20 to 40% too narrow, by our tests, and can be under half the real one."]}, "run_times": {"this_property": ["Our DFT code, r²SCAN+rVV10 single point with density of states (8 atoms, 147 k-points, 864-point k-mesh for the density of states): 10 s on 16 vCPUs (Intel Xeon)."]}}